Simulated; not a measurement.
{"title": "Sb₂(g) → Sb₂*, on GaAs(111)A-2×2", "sort": "adsorption of a growth species", "process": "epitaxy on GaAs from the vapour, or its doping, pretreatment or contamination", "equation": "Sb₂(g) → Sb₂*", "surface": "GaAs(111)A-2×2: one Ga vacancy in each 2×2 unit. It is clean. In the equation, * marks a group on the surface.", "molecules": ["diantimony"], "series": [{"series": "adsorption of a growth species, as the reaction changes (crystal: GaAs; face: (111)A-2×2; cover: none)", "what_changes": "the reaction", "here": "Sb₂(g) → Sb₂*"}, {"series": "adsorption of a growth species, as the face changes (reaction: Sb₂(g) → Sb₂*; crystal: GaAs; cover: none)", "what_changes": "the face", "here": "(111)A-2×2"}, {"series": "adsorption of a growth species, as the crystal changes (reaction: Sb₂(g) → Sb₂*; face: (111)A-2×2; cover: none)", "what_changes": "the crystal", "here": "GaAs"}], "method": {"slab": "The slab has 8 atomic layers, and was built at the bulk's r²SCAN+rVV10 lattice constants. Its lowest two layers are held, as is the underside's ending of H on three dangling bonds in four. The top's reconstruction and cover were chosen, and weren't tested against others. For this record DFT relaxed all but the 33 held atoms of the slab's 102 (Ga₄₅As₄₈H₉), in a periodic cell of 13.83 by 13.83 Å at 60° (1.66 nm²) that is 27.5 Å high.", "dft": "Plane-wave PAW DFT in our DFT code, with a cutoff of 510 eV (around which the plane waves fade out), a 2×2 mesh of k-points shifted from Γ by 0.5 and 0.5 of a step, Gaussian smearing of 0.02 eV and a dipole correction. Each gas is one molecule in a box, at the same cutoff. Structures were converged on r²SCAN+rVV10's own forces, to 0.03 eV/Å unless a doubt says otherwise, by our optimiser, in which a learned potential only chooses the next point. Each energy is then a single point with a search for lower electronic states, magnetic ones included. The values in HSE06-D3(BJ), rev-vdW-DF2, RPBE and ωB97M-V are such single points on r²SCAN+rVV10's structures, and not those methods' own minima or saddles. RPBE has no dispersion term, so can put a state that dispersion binds, as it does a large adsorbed molecule, far too high.", "search": "Where a state's sites or forms were searched, that was done with the potential PET-MAD (PET-MAD-S 1.6, learned from r²SCAN without spin), with D3(BJ) added. DFT relaxed the lowest few, and its lowest is given, passing over any that were seen to have split or swapped atoms. A lower form may exist.", "warnings": "The optimiser's points go through the program's interface for dynamics, which can warn of a trajectory's energy whenever the search jumps to an unrelated structure. A real change of electronic state at a given structure shows against its single point, and is then listed as a doubt."}, "known_errors": ["This sort of step hasn't been checked against measurements. Where 17 of our saddles' energies from the gas were set against experiments, mostly for small molecules on silicon and metals, r²SCAN+rVV10 was off by 0.38 eV on average (70% of their mean size), and too low in 16. On the same structures the error was 0.30 eV (55%) in rev-vdW-DF2, 0.28 eV (51%) in RPBE.", "On our structures, mostly of non-metals, VASP's single points repeated 133 of r²SCAN+rVV10's barriers to 0.008 eV on average (1% of their mean size), and 159 reaction energies to 0.012 eV (1%). A finer k-mesh moved such values by under 0.01 eV on average (under 1%), and by 0.17 eV at most.", "Energies are electronic ones, extrapolated to no smearing, with no zero-point, thermal or entropy terms and no spin–orbit coupling. They hold for this slab and coverage, and the slab's size wasn't varied for this case."], "values": [{"quantity": "adsorption energy", "definition": "The energy with the molecule in the lowest place that was found, less that of the surface and the molecule apart, so it's negative where it binds. No path from the gas was calculated.", "eV": {"r²SCAN+rVV10": -1.65, "HSE06-D3(BJ)": -2.13, "rev-vdW-DF2": -1.35, "RPBE": -0.64, "ωB97M-V": -1.33}, "agreement": "The slab's 4 methods with dispersion agree on the sign, and span 0.80 eV, or 48% of r²SCAN+rVV10's value. RPBE, without dispersion, has the same sign as r²SCAN+rVV10."}], "notes": ["In ωB97M-V the atoms' moments differ much from r²SCAN+rVV10's in the state “Sb₂ in the gas”."], "states": {"about": "All of these are r²SCAN+rVV10's, unless a key names another method. An atom's number is its place in the cell, and a bonded neighbour is any atom within about 1.3 times the sum of the covalent radii, which at a saddle can be a mere contact. A slab's gap and edges are those of the whole thin slab at its k-points, surface states and underside included, so they aren't the material's own. Those points omit Γ, so they can overstate even the slab's gap, and serve only to compare states. Where a molecule has no bound empty level, its LUMO is a state of its box. The dipole is the whole cell's, and is positive where its positive end is on top.", "each": [{"state": "the surface", "formula": "Ga₄₅As₄₈H₉", "forms_relaxed_by_dft": 1, "gap_eV": {"r²SCAN+rVV10": 1.33, "HSE06-D3(BJ)": 1.68}, "band_edges_from_the_vacuum_eV": {"r²SCAN+rVV10": {"highest_filled": -4.57, "lowest_empty": -3.23}, "HSE06-D3(BJ)": {"highest_filled": -4.68, "lowest_empty": -2.99}}, "dipole_e_Å": 0.04}, {"state": "Sb₂ in the gas", "formula": "Sb₂", "bonded_neighbours_Å": {"Sb1": "Sb2 2.48", "Sb2": "Sb1 2.48"}, "bader_charges_e": {"Sb1": 0.0, "Sb2": 0.0}, "homo_lumo_gap_eV": {"r²SCAN+rVV10": 2.58, "HSE06-D3(BJ)": 3.0}}, {"state": "Sb₂ on the surface", "formula": "Ga₄₅Sb₂As₄₈H₉", "forms_relaxed_by_dft": 8, "bonded_neighbours_Å": {"Sb103": "Ga2 2.76, Ga4 2.76, Sb104 2.90", "Sb104": "As11 2.67, As13 2.67, As21 3.10, Sb103 2.90"}, "bader_charges_e": {"Sb103": -0.26, "Sb104": 0.43}, "gap_eV": {"r²SCAN+rVV10": 1.24, "HSE06-D3(BJ)": 1.6}, "band_edges_from_the_vacuum_eV": {"r²SCAN+rVV10": {"highest_filled": -4.65, "lowest_empty": -3.41}, "HSE06-D3(BJ)": {"highest_filled": -4.78, "lowest_empty": -3.18}}, "dipole_e_Å": -0.16, "positions_Å": "Ga2 5.78 2.26 18.16; Ga4 8.99 4.11 18.16; As11 6.88 0.15 17.34; As13 10.26 2.10 17.34; As21 10.26 -1.79 17.26; Sb103 7.64 2.74 20.14; Sb104 8.97 0.44 18.98"}]}, "run_times": ["relaxations with the learned potential PET-MAD and D3(BJ) (104 atoms): 241 s on 8 vCPUs (Intel Xeon).", "r²SCAN+rVV10 relaxation in our DFT code, with the learned potential PET-MAD choosing the steps, 9 runs (102 to 104 atoms): 96 to 909 s each on 16 vCPUs (AMD EPYC, Intel Xeon).", "r²SCAN+rVV10 single point in our DFT code, with a search for lower electronic states, 9 runs (102 to 104 atoms): 248 to 1,038 s each on 16 vCPUs (AMD EPYC, AMD EPYC 9755, Intel Xeon).", "rev-vdW-DF2 single point in our DFT code, with a search for lower electronic states, 2 runs (102 to 104 atoms): 251 to 296 s each on 16 vCPUs (Intel Xeon, Intel Xeon 6975P-C).", "RPBE single point in our DFT code, with a search for lower electronic states, 2 runs (102 to 104 atoms): 220 to 296 s each on 16 vCPUs (Intel Xeon, Intel Xeon 6975P-C).", "HSE06-D3(BJ) single point in our DFT code, with a search for lower electronic states (102 atoms): 1,539 s on 32 vCPUs (AMD EPYC 9755).", "ωB97M-V single point in our DFT code, with a search for lower electronic states (102 atoms): 7,525 s on 32 vCPUs (AMD EPYC 9755).", "r²SCAN+rVV10 relaxation of a molecule in our DFT code, with the learned potential PET-MAD choosing the steps (2 atoms): 13 s on 8 vCPUs (AMD EPYC).", "r²SCAN+rVV10 single point of a molecule in our DFT code, with a search for lower electronic states (2 atoms): 21 s on 8 vCPUs (AMD EPYC).", "rev-vdW-DF2 single point of a molecule in our DFT code, with a search for lower electronic states (2 atoms): 13 s on 8 vCPUs (AMD EPYC).", "RPBE single point of a molecule in our DFT code, with a search for lower electronic states (2 atoms): 8 s on 8 vCPUs (AMD EPYC).", "HSE06-D3(BJ) single point of a molecule in our DFT code, with a search for lower electronic states (2 atoms): 14 s on 8 vCPUs (AMD EPYC).", "ωB97M-V single point of a molecule in our DFT code, with a search for lower electronic states (2 atoms): 98 s on 8 vCPUs (AMD EPYC).", "HSE06-D3(BJ) single point in our DFT code, with a search for lower electronic states (104 atoms): 36 s on one H100.", "ωB97M-V single point in our DFT code, with a search for lower electronic states (104 atoms): 111 s on one H100."]}